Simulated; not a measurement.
{"formula": "Sr3TeO6", "space_group": "P2_1/c", "property": "band gap under pressure", "method": {"name": "r²SCAN, from cells of slightly less and more volume with the shape and atoms relaxed, at 0 K", "program": "dft", "known_error": "In our tests of r²SCAN on nine mostly stiff crystals without moments, the gap's dE/d ln V was on average 1.0 eV from the measured one and its dE/dP 7 meV per GPa, though a soft crystal's error per GPa can be many times that."}, "notes": ["The slopes leave out spin–orbit coupling, which can change them.", "The remaining notes are on the crystal's structure and ground state.", "The gap in r²SCAN is typically 20 to 30% too narrow, by our tests."], "caution": "The crystal's structure or ground state is in some doubt; see the notes after the results.", "structure": {"cell": {"a": 5.866, "b": 6.054, "c": 10.222, "beta": 124.85}, "sites": [["Sr", "2a", 0, 0, 0], ["Sr", "4e", 0.2605, 0.047, 0.7476], ["Te", "2d", 0.5, 0, 0.5], ["O", "4e", 0.185, 0.0423, 0.2816], ["O", "4e", 0.2768, 0.6779, 0.0433], ["O", "4e", 0.3895, 0.2374, 0.0602]], "relaxed_in": "r²SCAN", "starting_structure": "a calculated one from the Materials Project"}, "values": {"gap_slope_with_pressure_meV_per_GPa": 68.8, "gap_slope_with_log_volume_eV": -7.75, "least_direct_gap_slope_with_log_volume_eV": -7.95, "hydrostatic_bulk_modulus_GPa": 113}, "ground_state": {"method": "r²SCAN", "program": "dft", "energy_above_hull_meV_per_atom": 6, "band_gap_eV": 4.08, "band_gap_with_spin_orbit_eV": 4.08, "magnetic_order": "none"}, "notes_on_the_results": {"notes": ["With 2% less and more volume (steps of 0.02 in ln V), and the shape and atoms relaxed, the pressure changes by +2.36 and −2.15 GPa, which is a bulk modulus of 113 GPa. Each 1% of volume changes a by 0.32%, b by 0.32% and c by 0.33%, and the angles too.", "The r²SCAN gap changes by +157 meV when squeezed and by −154 meV when stretched, so dE/d ln V is −7.75 eV and dE/dP is 68.8 meV per GPa.", "The least direct gap changes by +161 meV when squeezed and by −157 meV when stretched, so its dE/d ln V is −7.95 eV and its dE/dP is 70.6 meV per GPa.", "The remaining notes are on the crystal's structure and ground state.", "The crystal lies 6 meV per atom above another structure of this formula, a measured one (COD 8104520) in space group P-1."]}, "run_times": {"this_property": ["r²SCAN relaxation in a fixed cell, 7 runs (20 atoms, 140 k-points): from 7 s (1 step) to 25 s (4 steps) on 16 vCPUs (AMD EPYC), summing to 2.1 min.", "r²SCAN single point with band energies, 3 runs (20 atoms, 36 k-points): from 11 s (bands at 59 k-points) to 14 s (bands at 81 k-points) on 16 vCPUs (AMD EPYC), summing to 38 s.", "Together these used 43 vCPU-minutes."]}}